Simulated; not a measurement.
{"formula": "RbAuNpS3", "space_group": "Cmcm", "property": "relaxed structure and formation energy", "method": {"name": "r²SCAN+rVV10", "program": "dft", "known_error": "On compounds of Pa to Cm in our tests, with or without rVV10, it missed over 50 measured formation enthalpies by 0.07 to 0.08 eV per atom and 147 volumes by 2.2% on average."}, "notes": ["A learned potential took the relaxation's first steps, and DFT finished it. No distortion of lower symmetry was looked for, except any that an order of spins or orbitals brings, so the crystal may be unstable against one.", "The hull is built from a list of measured and predicted phases of these elements, in the same method. Most of those were relaxed by a learned potential and then loosely by DFT, which in a few left the potential's cell as it was.", "In our tests the cohesive energies of 22 transition metals missed by 0.4 eV per atom on average, and a compound carries its elements' errors in proportion.", "In our tests the cohesive energies of Th to Cm missed by up to 1 eV per atom.", "A label such as S1 counts that element's sites, in the structure's order.", "The formation energy is relative to bcc Rb, fcc Au, α-Np and orthorhombic S₈.", "Our list of phases has no other structure of this formula, so none was compared.", "A partly filled 5f shell has several states in r²SCAN, and a calculation can end in one that is up to 0.1 eV per atom above the lowest, with another gap and another ranking of the magnetic orders.", "The moments on neptunium are the spins alone, without the orbital moment, which opposes the spin and is usually as large or larger. The real moments on neptunium, and their order, may be quite different, or they may vanish.", "Neptunium has no stable isotope, so this crystal is radioactive.", "The calculation leaves out spin–orbit coupling, which may narrow its gap.", "r²SCAN+rVV10 can choose the wrong magnetic order, or give one to a crystal that really has none."], "caution": "Some of these results are doubtful; see the notes after them.", "values": {"formation_energy_eV_per_atom": -1.391, "energy_above_hull_meV_per_atom": 0, "cohesive_energy_eV_per_atom": 4.52, "band_gap_eV": 0.88, "gap_is_direct": false, "least_direct_gap_eV": 0.91, "density_g_per_cm3": 6.73, "volume_Å3_per_atom": 25.33, "magnetic_order": "ferromagnetic", "kind_of_order_is_decided_in_this_method": false, "net_moment_μB_per_formula_unit": 3.0, "dimensions_of_bonding": 3, "is_polar": false, "nearest_neighbours_Å": {"Au–S": 2.41, "Np–S": 2.72, "Rb–S": 3.32}, "neighbours": {"Rb": "8 S (2 at 3.32, 2 at 3.43 and 4 at 3.57 Å)", "Au": "4 S (2 at 2.41 and 2 at 2.61 Å) [AuS₄ tetrahedron, angles 103 to 130°]", "Np": "6 S (2 at 2.72 and 4 at 2.74 Å) [NpS₆ octahedron, angles 84 to 96°]", "S1": "2 Au at 2.61 Å, 2 Np at 2.72 Å and 2 Rb at 3.32 Å", "S2": "1 Au at 2.41 Å, 2 Np at 2.74 Å and 3 Rb (1 at 3.43 and 2 at 3.57 Å)"}, "shortest_distances_of_other_pairs_Å": {"Au–Np": 3.38, "Rb–Au": 3.6}, "lowest_mixture_of_other_formulas": [{"formula": "Rb4Au6S5", "space_group": "P-62c", "share_of_atoms": 0.417, "formation_energy_eV_per_atom": -0.715, "structure_is_from": "the Materials Project"}, {"formula": "Np3S5", "space_group": "Pnma", "share_of_atoms": 0.278, "formation_energy_eV_per_atom": -2.07, "structure_is_from": "the Materials Project"}, {"formula": "RbNp2S6", "space_group": "Immm", "share_of_atoms": 0.208, "formation_energy_eV_per_atom": -1.56, "structure_is_from": "OQMD"}, {"formula": "Rb2NpS3", "space_group": "C2/m", "share_of_atoms": 0.097, "formation_energy_eV_per_atom": -1.73, "structure_is_from": "Alexandria"}], "energy_above_that_mixture_meV_per_atom": -25}, "structure": {"cell": {"a": 4.066, "b": 14.463, "c": 10.337}, "sites": [["Rb", "4c", 0, 0.2594, 0.25], ["Au", "4c", 0, 0.5538, 0.25], ["Np", "4a", 0, 0, 0], ["S", "4c", 0, 0.941, 0.25], ["S", "8f", 0, 0.3759, 0.5387]], "relaxed_in": "r²SCAN+rVV10", "before_relaxation": {"source": "a guess, made by putting other elements into another crystal's structure, and relaxing or resizing it with learned potentials", "space_group": "Cmcm", "cell": {"a": 4.112, "b": 14.913, "c": 10.362}, "sites": [["Rb", "4c", 0, 0.2633, 0.25], ["Au", "4c", 0, 0.5621, 0.25], ["Np", "4a", 0, 0, 0], ["S", "4c", 0, 0.9445, 0.25], ["S", "8f", 0, 0.3795, 0.5354]]}}, "notes_on_the_results": {"notes": ["Through its 4 S, Au shares edges with 4 Np, and corners with 2 Au (Au–S–Au 103°). Through its 6 S, Np shares edges with 4 Au and 2 Np, and corners with 2 Np (Np–S–Np 143°). That count leaves out Rb.", "The magnetic order is undecided, since the states that were compared may fill their orbitals differently.", "An earlier run with moments ended about 38 meV per atom below the ground state that is given, in a state of the electrons that the final runs didn't find again. So the crystal's energy is probably too high by about that, and the differences between its magnetic orders are in doubt.", "The band gap is indirect, from the zone-boundary point k = (0, 1, 0) to a point near k = (0.47, 0.15, 0.48). Both edges of the gap belong to the majority spin. The least direct gap within one spin lies at the zone-boundary point k = (0, 1, 0). r²SCAN puts the filled 5f levels of neptunium too high and the empty ones too low, so the real gap may be much wider than r²SCAN's. Here k is in the reciprocal axes of the conventional cell.", "Its bands and formation energy have no values with spin–orbit coupling, since the further runs for that didn't find the crystal's gap again, even without the coupling. In r²SCAN+rVV10 their gaps are 0.80 eV with it and 0.45 eV without it, on their own k-mesh."]}, "run_times": {"relaxation_and_ground_state": ["The learned potential PET-OMat, first guess at the structure, which DFT may not use (12 atoms): 11 s on 4 vCPUs (AMD EPYC).", "r²SCAN+rVV10 single point, 5 runs (12 atoms): from 55 s (81 k-points, light settings) to 8.2 min (80 k-points, spin-polarised, light settings) on 4 vCPUs (Intel Xeon), summing to 18 min.", "r²SCAN+rVV10 single point, 17 runs (spin-polarised): from 52 s (12 atoms, 81 k-points, light settings) to 9.1 min (24 atoms, 96 k-points) on 16 vCPUs, summing to 56 min.", "r²SCAN+rVV10 relaxation, 5 runs (spin-polarised): from 2.6 min (12 atoms, 81 k-points, 8 steps) to 9.4 min (24 atoms, 96 k-points, 8 steps) on 16 vCPUs (AMD EPYC), summing to 27 min.", "r²SCAN+rVV10 relaxation (24 atoms, 36 k-points, spin-polarised, 7 steps): 13 min on 32 vCPUs (Intel Xeon).", "r²SCAN+rVV10 single point with band energies, 3 runs (12 atoms, spin-polarised): from 37 s (48 k-points, bands at 14 k-points) to 3.3 min (144 k-points, bands at 19 k-points) on 16 vCPUs, summing to 6.5 min.", "r²SCAN+rVV10+SOC single point with band energies (12 atoms, 48 k-points, bands at 14 k-points): 2.2 min on 16 vCPUs (AMD EPYC).", "Together these used 33 vCPU-hours."]}}